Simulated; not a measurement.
{"formula": "In3GaO6", "space_group": "Ia-3", "property": "point defect", "of": {"defect": "O vacancy"}, "method": {"name": "DD-RSH-CAM supercell at one k-point, with the atoms held where r²SCAN left them after a search in PBEsol, and corrected for its size", "program": "VASP 6.6.1, with our DFT code for the band gap and the permittivities, and pydefect 0.10.1 for the correction", "known_error": "Seven anion vacancies' levels were 0.2 eV from measured ones on average."}, "notes": ["Charges from +2 to 0 were calculated, in a supercell of 80 atoms whose images lie 9.9 Å apart. There, at one mean-value k-point, away from Γ, VASP relaxed seven defect structures with PBEsol, and then, with r²SCAN, the best at each charge that the defect held. A relaxation stops, often at its first step in the second functional, once it is predicted to gain under 4 meV more in the first or 8 meV in the second, and that gain is counted. One that runs out of steps may have up to 50 meV left. The size correction (after Kumagai and Oba) uses a static permittivity of 11.2.", "The remaining notes are on the crystal's structure and ground state.", "The gap of an oxide of Zn, Cd, In or tetravalent Sn in r²SCAN is often half the real one."], "caution": "Some of these results are doubtful; see the notes after them.", "structure": {"cell": {"a": 9.935}, "sites": [["In", "24d", 0.2864, 0, 0.25], ["Ga", "8a", 0, 0, 0], ["O", "48e", 0.0868, 0.1331, 0.6291]], "relaxed_in": "r²SCAN", "starting_structure": "an ordered model of a disordered alloy, made by putting other elements into a structure from the Materials Project or the Crystallography Open Database and relaxing it with the learned potential PET-OMat"}, "values": {"host_band_gap_eV": 3.82, "stable_charges": [2, 1, 0], "further_charges_may_be_stable": true, "transition_levels": [{"charges": "+2/+1", "above_valence_band_eV": 3.33, "below_conduction_band_eV": 0.48}, {"charges": "+1/0", "above_valence_band_eV": 3.46, "below_conduction_band_eV": 0.36}]}, "ground_state": {"method": "r²SCAN", "program": "our DFT code", "energy_above_hull_meV_per_atom": 39, "magnetic_order": "none"}, "notes_on_the_results": {"notes": ["VASP then ran DD-RSH-CAM on three of the defect's structures and on the perfect cell, with the atoms held. Those are the states that were stable in r²SCAN or might become so, and the hybrid hasn't tested any other charge. The valence-band top is the perfect cell's highest level, moved by r²SCAN's step from its k-point to the true top, and the gap of 3.8 eV is DD-RSH-CAM's by our DFT code. DD-RSH-CAM's share of exact exchange falls from 100% at short range to 23% at long range, which is the inverse of the crystal's electronic permittivity, and is half way between at 0.3 Å.", "As the Fermi level rises through the gap, the defect's charge goes from +2 to +1, then 0. (+2/+1) lies 3.33 eV above the valence-band top and 0.48 eV below the conduction-band bottom. (+1/0) lies 3.46 eV above the valence-band top and 0.36 eV below the conduction-band bottom. No negative state was found to be stable in the gap.", "Counting from the valence-band top, the study from r²SCAN's energies, in HSE06's gap of 2.7 eV, has (+2/+1) at 2.43 eV; (+1/0) at 2.55 eV. That puts (+2/+1) 0.32 eV and (+1/0) 0.20 eV below HSE06's conduction-band bottom.", "At a charge of +2, its nearest Ga (at first 2.03 Å away) moves about 0.3 Å outwards, and its 3 nearest In (at first 2.13 to 2.22 Å away) move about 0.2 Å outwards. At a charge of +1, with one unpaired electron and 51% of the atoms' spin on two In and three O, its nearest Ga (at first 2.03 Å away) moves about 0.25 Å outwards, and its 3 nearest In (at first 2.13 to 2.22 Å away) move about 0.05 Å outwards. At a charge of 0, its nearest Ga (at first 2.03 Å away) moves about 0.2 Å outwards, and its 3 nearest In (at first 2.13 to 2.22 Å away) move about 0.05 Å inwards.", "No run was made at a negative charge, since the search stops where PBEsol shows no level of the defect's own for more electrons, so such a state isn't ruled out.", "The charge +1 is stable by only 0.06 eV, which is within this method's error, so it may not be stable at all. In our tests on nine oxides of Zn, Cd or main-group metals, DD-RSH-CAM's gap was always wider than the measured one, by 0.7 eV on average. So this gap may be too wide, and levels may lie nearer one edge or both than is given.", "The remaining notes are on the crystal's structure and ground state.", "Another structure of this formula, one from Alexandria in space group R-3, lies 19 meV per atom below the crystal."]}, "run_times": {"this_property": ["Our DFT code, r²SCAN DFPT permittivity and Born charges with their ground state (40 atoms, 32 k-points, 32-point k-mesh for the density and further k-points of its own for the field's response): 74 s on 16 vCPUs (AMD EPYC).", "Our DFT code, RPA@r²SCAN dielectric matrix at one q-point with its ground state (40 atoms, 1 k-point, 2,045 empty bands, 150 eV screening cutoff): 52 s on 16 vCPUs (AMD EPYC).", "Our DFT code, DD-RSH-CAM single point (40 atoms, 3×3×3 k-mesh): 96 s on 16 vCPUs (AMD EPYC).", "Our DFT code, DD-RSH-CAM's screened stand-in single point with band energies (40 atoms, 3×3×3 k-mesh, bands at 2 k-points): 2.6 min on 16 vCPUs (AMD EPYC).", "Our DFT code, r²SCAN single point (40 atoms, 3×3×3 k-mesh): 15 s on 4 vCPUs (Intel Xeon Platinum 8259CL).", "Our DFT code, HSE06 single point with band energies (40 atoms, 3×3×3 k-mesh, bands at 2 k-points): 2.5 min on 16 vCPUs (AMD EPYC).", "Our DFT code, r²SCAN single point with band energies (40 atoms, 32 k-points, bands at 4 k-points): 28 s on 4 vCPUs (AMD EPYC).", "Our DFT code, r²SCAN DFPT Γ-point phonons, permittivity and Born charges with their ground state (40 atoms, 32 k-points, 32-point k-mesh for the density and further k-points of its own for the field's response): 2.5 min on 16 vCPUs (AMD EPYC).", "pydefect, finite-size charge corrections, 8 runs: 2 to 4 s each on 4 vCPUs (AMD EPYC), summing to 22 s.", "Its runs, timed or not, include those on the perfect crystal, and the semilocal search for the defect's structures."]}}